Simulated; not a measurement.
{"formula": "ScFe2Si2", "space_group": "Pbcm", "property": "magnetic ordering temperature, exchange couplings and magnons", "method": {"name": "r²SCAN linear response, with a classical Monte Carlo", "program": "The DFT code and UppASD 6.0.2", "known_error": "On insulators it came within a fifth of the measured ordering temperature for 10 of 16 in our first test, but within a quarter for only 3 of 11 in a second, where it gave 0.5 to 5 times the measured one."}, "notes": ["The spins are turned slightly, with all the electrons free to relax, and the energy is mapped on E = −Σ J e·e over pairs of unit vectors, so a positive J favours parallel spins.", "The magnons are from linear spin-wave theory without anisotropy.", "The response is on a k-mesh of 128 points, with 212 empty bands and a smearing of 0.05 eV.", "The Curie–Weiss temperature is much rougher than an ordering temperature, and can have the wrong sign where couplings compete.", "A coupling's neighbours are the number of such pairs that an atom of its first site has, on average.", "For Cr, Mn, Fe and Ni, r²SCAN's couplings are about 1.1 to 1.7 times too strong (judging by Alaei et al., arXiv:2504.15764). Classical spins order too low, which partly hides that in the temperature.", "An element's sites are numbered as they come in the structure.", "The remaining notes are on the crystal's structure and ground state.", "r²SCAN can choose the wrong magnetic order, or give one to a crystal that really has none."], "caution": "The crystal's structure or ground state is in some doubt; see the notes after the results.", "values": {"neel_temperature_K": 717, "mean_field_temperature_K": 1650, "curie_weiss_temperature_K": 376, "model_keeps_the_order": true, "magnon_bandwidth_meV": 707, "fastest_magnon_speed_km_per_s": 78, "slowest_magnon_speed_km_per_s": 54, "mean_spins_within_spheres_μB": {"Fe1": 2.2, "Fe2": 1.0}, "chief_couplings": [{"pair": "Fe1–Fe1", "distance_Å": 2.49, "neighbours": 2, "spins": "parallel", "J_meV": 152.6}, {"pair": "Fe1–Fe1", "distance_Å": 3.93, "neighbours": 2, "spins": "opposed", "J_meV": -59.4}, {"pair": "Fe1–Fe2", "distance_Å": 3.01, "neighbours": 2, "spins": "parallel", "J_meV": 11.6}, {"pair": "Fe1–Fe2", "distance_Å": 4.29, "neighbours": 2, "spins": "opposed", "J_meV": -12.3}, {"pair": "Fe1–Fe2", "distance_Å": 4.64, "neighbours": 2, "spins": "parallel", "J_meV": -6.4}, {"pair": "Fe2–Fe2", "distance_Å": 3.02, "neighbours": 2, "spins": "opposed", "J_meV": -8.1}, {"pair": "Fe2–Fe2", "distance_Å": 3.92, "neighbours": 2, "spins": "opposed", "J_meV": -31.6}, {"pair": "Fe2–Fe2", "distance_Å": 4.19, "neighbours": 2, "spins": "parallel", "J_meV": -10.4}]}, "structure": {"cell": {"a": 7.457, "b": 7.073, "c": 4.99}, "sites": [["Sc", "4d", 0.2458, 0.0954, 0.25], ["Fe", "4c", 0.6154, 0.25, 0], ["Fe", "4d", 0.1139, 0.4883, 0.25], ["Si", "4c", 0.9501, 0.25, 0], ["Si", "4d", 0.4148, 0.4498, 0.25]], "relaxed_in": "r²SCAN", "starting_structure": "a measured one from the Crystallography Open Database"}, "ground_state": {"method": "r²SCAN", "program": "dft", "energy_above_hull_meV_per_atom": 0, "magnetic_order": "antiferromagnetic"}, "notes_on_the_results": {"notes": ["In this calculation it is an insulator.", "All of one atom's couplings add up to: Fe1 +463, Fe2 +105 meV. In such a sum each counts as positive where it favours this order. The model fades them out between 7 and 14 Å, and each sum is of the faded ones, though the chief couplings are given whole. In the model, parallel spins lie 153 meV per spin above this order, with the structure held.", "In the model this order is stable against every small turn, so no spiral, canting or other order lies lower.", "Near its ordering temperature its more weakly coupled spins have lost most of their order, which loosens the ties among the rest. The simulated sample wasn't shaped for that, so that temperature may be too low, usually by under a tenth, but in a few of our tests by a third or more.", "With the same couplings, quantum spins that all had one S would have mean-field and Curie–Weiss temperatures (S + 1)/S times as large as these classical ones. But the model's moments differ in size, and if the real spins do too, no such factor holds.", "The remaining notes are on the crystal's structure and ground state.", "Calculated moments can open a gap as narrow as this crystal's in one that is really a metal, as r²SCAN's do in TaSe₂, though a real gap may also be wider."]}, "run_times": {"this_property": ["r²SCAN single point (20 atoms, 60 k-points, spin-polarised, light settings): 91 s on 4 vCPUs (AMD EPYC).", "r²SCAN single point with exchange couplings (20 atoms, 128 k-points, spin-polarised): 14 min on 16 vCPUs (AMD EPYC).", "UppASD, classical Heisenberg Monte Carlo temperature scan with the model's ground state and spin waves (8 spins and 1,376 couplings per cell, supercells of some thousands of spins): 30 s on 16 vCPUs (AMD EPYC).", "Together these used 4.0 vCPU-hours."]}}